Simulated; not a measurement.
{"formula": "Co2NiPd8", "space_group": "C2/m", "property": "plasma frequency and Fermi velocity", "method": {"name": "r²SCAN", "program": "The DFT code and BoltzTraP2 26.3.1", "known_error": "In our tests on 28 metals, its plasma frequencies missed the measured ones by 13% in the median and were mostly too high, most of all in the magnets Fe and FeSn, at 1.7 and 2.6 times the measured."}, "notes": ["BoltzTraP2 interpolated the bands from 7918 irreducible k-points. The sums over the Fermi surface are at 300 K, without spin–orbit coupling. The plasma frequency is Drude's, unscreened. All electrons are taken to have one mean free path λ, which isn't calculated. Correlations that make electrons heavier are left out.", "These are the figures of the magnetic order that is given, and can change much with that order.", "The remaining notes are on the crystal's structure and ground state.", "r²SCAN puts the magnetic metals Cr, Fe and Co too low in energy beside many of their compounds, so one that has been made can seem unstable, most of all where that element is among its competing phases.", "r²SCAN can give a metal moments that are too large, or that the real one lacks, and can choose the wrong order."], "values": {"plasma_frequency_eV": 4.59, "rms_fermi_velocity_1e5_m_per_s": 4.11, "resistivity_times_mean_free_path_1e-16_ohm_m2": 12.8, "lowest_plasma_frequency_eV": 4.18, "highest_plasma_frequency_eV": 5.03, "resistivity_times_mean_free_path_along_best_axis_1e-16_ohm_m2": 11.3, "resistivity_times_mean_free_path_along_worst_axis_1e-16_ohm_m2": 15.9, "spin_polarisation_of_current_percent": 43}, "structure": {"cell": {"a": 13.732, "b": 3.887, "c": 6.011, "beta": 104.9}, "sites": [["Co", "4i", 0.2731, 0, 0.364], ["Ni", "2a", 0, 0, 0], ["Pd", "4i", 0.0965, 0, 0.4561], ["Pd", "4i", 0.1797, 0, 0.917], ["Pd", "4i", 0.3589, 0, 0.8063], ["Pd", "4i", 0.4536, 0, 0.2682]], "relaxed_in": "r²SCAN", "starting_structure": "a calculated one from the Alexandria database"}, "ground_state": {"method": "r²SCAN", "program": "dft", "energy_above_hull_meV_per_atom": 27, "magnetic_order": "ferromagnetic"}, "notes_on_the_results": {"notes": ["The plasma frequency is 5.03 eV at 19° from the normal to the ab plane, 4.52 along b and 4.18 at 19° from a, with a root mean square of 4.59.", "The resistivity times λ is 11.3 × 10⁻¹⁶ Ω m² at 7° from the normal to the ab plane, 12.1 along b and 15.9 at 7° from a, with a harmonic mean of 12.8.", "The mean plasma frequency is 3.88 eV for the majority spin and 2.44 eV for the minority spin, which add in squares. In these sums the two spins have 0.10 and 0.57 states per eV and atom, with root-mean-square velocities of 8.94 and 2.37 × 10⁵ m/s. With one relaxation time, the current's spin polarisation is 43%, in favour of the majority spin."]}, "run_times": {"this_property": ["r²SCAN single point with band energies, 41 runs (11 atoms, 600 k-points, spin-polarised): from 28 s (bands at 128 k-points) to 2.2 min (bands at 344 k-points) on 16 vCPUs, summing to 40 min.", "BoltzTraP2, band interpolation and Boltzmann transport, 4 runs (11 atoms, 17 bands): from 15 s (128 irreducible k-points) to 67 s (2,799 irreducible k-points) on 4 vCPUs (AMD EPYC), summing to 2.1 min.", "BoltzTraP2, band interpolation and Boltzmann transport (11 atoms, 17 bands, 7,918 irreducible k-points): 3.1 min on 32 vCPUs (AMD EPYC).", "Together these used 12 vCPU-hours."]}}